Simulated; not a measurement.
{"formula": "Zn2VN3", "space_group": "Cmc2_1", "property": "lattice thermal conductivity", "of": {"temperature_K": 300}, "method": {"name": "the phonons' Boltzmann equation with three-phonon, four-phonon and isotope scattering, and wave-like tunnelling between branches, on forces from r²SCAN", "program": "The DFT code, phono3py 4.13 and FourPhonon 1.3, with our own scripts for the force constants", "known_error": "In our test of r²SCAN near 300 K on 44 crystals that are bonded in three dimensions, it lay typically 13% above single crystals' measured values and 50% above polycrystals', and one in ten was off by a factor of 2."}, "notes": ["The conductivity is a mean over directions, for the perfect lattice as it is at 0 K, whether or not that survives to this temperature.", "The force constants were fitted to the forces in 118 randomly displaced supercells, with Born charges found by perturbation theory with r²SCAN.", "The strongest bonds set the cubic forces' share, which says little of a loosely held atom.", "The carriers' medians are weighted by the heat that each mode carries, and that of the free path needn't be the product of the other two. These medians follow whichever modes still carry the heat, so more scattering can raise them.", "Branches are counted from the lowest at each wavevector.", "The phonons' mesh has 810 wavevectors, and a listed mode's share of the heat is that of all its equivalent wavevectors together. The modes nearest Γ also stand for the longer waves that the mesh misses, so their shares, and those of the lowest frequencies, depend on the mesh.", "Tunnelling between branches is in the conductivity, and is left out of the shares of the heat and of the medians.", "The grains' walls are taken to scatter every phonon. The values by axis within one grain include tunnelling.", "The crystal is taken as perfectly ordered, and any mixing of its elements on one kind of site, as in a solid solution, would usually lower the conductivity, and greatly if their masses differ widely.", "Wavevectors q are in the reciprocal axes of the conventional cell.", "The remaining notes are on the crystal's structure and ground state.", "The gap in r²SCAN is typically 20 to 30% too narrow, by our tests."], "values": {"conductivity_W_per_m_K": 28, "conductivity_by_axis_W_per_m_K": {"a": 27, "b": 27, "c": 29}, "isotopically_pure_conductivity_W_per_m_K": 29, "conductivity_in_100_nm_grains_W_per_m_K": 9.2, "conductivity_by_axis_within_one_100_nm_grain_W_per_m_K": {"a": 8.5, "b": 8.8, "c": 10}, "frequency_below_which_heat_is_carried_in_100_nm_grains_cm-1": {"50%": 88, "90%": 190}, "percent_of_heat_by_the_lowest_three_branches_in_100_nm_grains": 77, "lattice_thermal_diffusivity_mm2_per_s": 10, "isochoric_heat_capacity_MJ_per_m3_K": 2.67, "heat_carriers": {"median_free_path_nm": 290, "median_speed_km_per_s": 3.3, "median_lifetime_ps": 68, "percent_of_heat_capacity_that_carries_half_the_heat": 0.55}, "frequency_below_which_heat_is_carried_cm-1": {"50%": 59, "90%": 109}, "percent_of_heat_by_frequency_cm-1": {"0 to 40": 25, "40 to 60": 26, "60 to 80": 22, "80 to 100": 12, "100 to 120": 7, "120 to 140": 2, "140 to 160": 1, "over 160": 4}, "percent_of_heat_by_branch": {"1": 33, "2": 35, "3": 24, "4": 1, "5": 1, "6": 1, "7 to 36": 5}, "modes_that_carry_the_most_heat": [{"branch": 3, "at": "q = (0, 1/9, 0)", "equivalent_wavevectors": 2, "frequency_cm-1": 47, "speed_km_per_s": 6.8, "lifetime_ps": 140, "percent_of_heat": 3.2}, {"branch": 3, "at": "q = (1/5, 1/9, 1/9)", "equivalent_wavevectors": 8, "frequency_cm-1": 80, "speed_km_per_s": 6.3, "lifetime_ps": 46, "percent_of_heat": 2.8}, {"branch": 3, "at": "q = (1/5, 0, 0)", "equivalent_wavevectors": 2, "frequency_cm-1": 49, "speed_km_per_s": 6.8, "lifetime_ps": 120, "percent_of_heat": 2.8}, {"branch": 2, "at": "q = (1/5, 1/9, 0)", "equivalent_wavevectors": 4, "frequency_cm-1": 36, "speed_km_per_s": 3.6, "lifetime_ps": 230, "percent_of_heat": 2.5}, {"branch": 3, "at": "q = (1/5, 1/9, 0)", "equivalent_wavevectors": 4, "frequency_cm-1": 66, "speed_km_per_s": 6.5, "lifetime_ps": 70, "percent_of_heat": 2.5}, {"branch": 3, "at": "q = (0, 0, 1/9)", "equivalent_wavevectors": 2, "frequency_cm-1": 52, "speed_km_per_s": 7.1, "lifetime_ps": 93, "percent_of_heat": 2.4}, {"branch": 2, "at": "q = (0, 0, 1/9)", "equivalent_wavevectors": 2, "frequency_cm-1": 23, "speed_km_per_s": 3.2, "lifetime_ps": 450, "percent_of_heat": 2.4}, {"branch": 2, "at": "q = (1/5, 1/9, 1/9)", "equivalent_wavevectors": 8, "frequency_cm-1": 43, "speed_km_per_s": 3.5, "lifetime_ps": 130, "percent_of_heat": 2.3}], "heat_capacity_weighted_anharmonic_linewidth_percent_of_frequency": 1.3, "cubic_forces_at_classical_thermal_displacements_percent_of_harmonic": 16, "four_phonon_percent_of_heat_carrying_phonons_scattering": 6, "tunnelling_percent_of_conductivity": 1}, "structure": {"cell": {"a": 9.475, "b": 5.555, "c": 5.225}, "sites": [["Zn", "8b", 0.1665, 0.1642, 0], ["V", "4a", 0, 0.337, 0.4885], ["N", "4a", 0, 0.3548, 0.8453], ["N", "8b", 0.1524, 0.1803, 0.3869]], "relaxed_in": "r²SCAN", "starting_structure": "a calculated one from the Materials Project"}, "ground_state": {"method": "r²SCAN", "program": "dft", "energy_above_hull_meV_per_atom": 0, "magnetic_order": "none"}, "notes_on_the_results": {"notes": ["The conductivity would be 6% higher without four-phonon scattering, and unchanged in the relaxation-time approximation.", "Our own correction for the longest sound waves, which phono3py's mesh samples poorly, gives 17% of the conductivity.", "By the fitted force constants, the lowest optical mode at Γ is 113 cm⁻¹, moving the atoms mostly along a, with 84% of its kinetic energy on Zn; and the lowest mode of the waves that double the cell, at q = (0, 0, 1/2), is 87 cm⁻¹, moving the atoms mostly along a, with 75% of its kinetic energy on Zn, 14% on N and 11% on V. A mode can be low because its atoms are heavy, so these shares needn't show which atom is held most loosely.", "A separate calculation of its harmonic spectrum, by frozen waves, found no imaginary mode at its own wavevectors."]}, "run_times": {"this_property": ["Drawing of randomly displaced supercells: 2 s on 4 vCPUs (AMD EPYC).", "r²SCAN single point, 30 runs: from 7 s (48 atoms, 12 k-points) to 21 s (60 atoms, 30 k-points) on 16 vCPUs, summing to 6.9 min.", "r²SCAN single point, 92 runs: from 11 s (36 atoms, 9 k-points) to 2.4 min (60 atoms, 12 k-points) on 4 vCPUs, summing to 52 min.", "r²SCAN DFPT permittivity and Born charges with their ground state (12 atoms, 5×5×5 k-mesh, further k-points of its own for the field's response): 53 s on 4 vCPUs (Intel Xeon Platinum 8259CL).", "phono3py and FourPhonon, phonon Boltzmann transport with three-phonon scattering and randomly sampled four-phonon processes, after a fit of force constants to given forces (12 atoms, 810 three-phonon q-points): 5.1 min on 16 vCPUs (AMD EPYC).", "Together these used 6.7 vCPU-hours."]}}